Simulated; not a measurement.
{"formula": "Sr2Ag6Zn", "space_group": "P-3m1", "property": "electric field gradients and quadrupole couplings", "method": {"name": "r²SCAN", "program": "dft", "known_error": "In our tests on 74 crystals, 83 quadrupole couplings of various elements lay typically 10% from the measured ones, and within 25% four times in five, though small ones can be far off."}, "notes": ["The gradients are for atoms at rest. Vzz is the tensor's principal value of largest size. A coupling is the size of eQVzz/h, for the isotope's tabulated quadrupole moment Q (Stone, IAEA, INDC(NDS)-0833, 2021)."], "caution": "Some of these results are doubtful; see the notes after them.", "structure": {"cell": {"a": 6.079, "c": 6.207}, "sites": [["Sr", "2d", "1/3", "2/3", 0.1533], ["Ag", "6i", 0.1736, 0.8264, 0.6748], ["Zn", "1a", 0, 0, 0]], "relaxed_in": "r²SCAN", "starting_structure": "a calculated one from the Alexandria database"}, "values": {"sites": {"Sr": {"Vzz_1e21_V_per_m2": 0.16, "asymmetry": 0.0, "isotope": "87Sr", "quadrupole_coupling_size_MHz": 1.16, "highest_NQR_line_MHz": 0.193}, "Ag": {"Vzz_1e21_V_per_m2": -5.97, "asymmetry": 0.95}, "Zn": {"Vzz_1e21_V_per_m2": -0.75, "asymmetry": 0.0, "Vzz_axis": "along c", "isotope": "67Zn", "quadrupole_coupling_size_MHz": 2.21, "highest_NQR_line_MHz": 0.664}}}, "ground_state": {"method": "r²SCAN", "program": "dft", "energy_above_hull_meV_per_atom": 58, "magnetic_order": "none"}, "notes_on_the_results": {"notes": ["At Zn, a coarser mesh of k-points changes the gradient by 14%.", "At Sr and Ag, a coarser mesh of k-points may change the gradient by up to a quarter, or by 0.04 × 10²¹ V/m² where it is small.", "Where the asymmetry is near 1, Vzz's sign and axis say little."]}, "run_times": {"this_property": ["r²SCAN single point with electric field gradients, 2 runs (9 atoms): 13 s (1,080 k-points) and 21 s (2,250 k-points) on 16 vCPUs (Intel Xeon)."]}}